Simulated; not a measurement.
{"formula": "HfTiS4", "space_group": "C2/m", "property": "electronic permittivity and Born charges", "method": {"name": "HSE06 perturbation theory, with the ions held, on the structure from r²SCAN+rVV10", "program": "dft", "known_error": "In our tests of HSE06 on 19 crystals without moments, the electronic permittivity was typically 2% from the measured one, and at worst 35% too low."}, "notes": ["The indices and the reflectance, at normal incidence, hold well below the gap and above the vibrations, and the polarisability is by Clausius and Mossotti's relation. A single permittivity is a mean over directions, and the single index and the reflectance follow from the mean electronic permittivity. The principal indices are listed lowest first, and the birefringence is their spread.", "Tensors have x along a and y in the plane of a and b, and a Born tensor is that of the atom at its site's listed position, with a row for each direction of the field. An element's sites are numbered in the structure's order.", "The structure's stability wasn't tested in HSE06.", "The values leave out spin–orbit coupling."], "caution": "Some of these results are doubtful; see the notes after them.", "values": {"electronic_permittivity": 8.93, "refractive_index": 2.99, "principal_refractive_indices": [2.314, 3.261, 3.288], "birefringence": 0.974, "reflectance_below_the_gap": 0.249, "electronic_polarisability_Å3_per_formula_unit": 21.7, "electronic_permittivity_tensor": [[6.55, 0, -2.21], [0, 10.8, 0], [-2.21, 0, 9.44]], "born_charges_e": [{"site": "Hf", "mean": 5.05, "tensor": [[2.59, 0, -2.25], [0, 6.14, 0], [-1.95, 0, 6.43]]}, {"site": "Ti", "mean": 5.4, "tensor": [[3.32, 0, -1.94], [0, 7.71, 0], [-2.19, 0, 5.18]]}, {"site": "S1", "mean": -2.68, "tensor": [[-1.34, 0, 0.89], [0, -3.89, 0], [0.93, 0, -2.8]]}, {"site": "S2", "mean": -2.55, "tensor": [[-1.61, 0, 1.21], [0, -3.04, 0], [1.14, 0, -3.01]]}]}, "structure": {"cell": {"a": 13.117, "b": 3.528, "c": 6.107, "beta": 117.63}, "sites": [["Hf", "2a", 0, 0, 0], ["Ti", "2d", 0, 0.5, 0.5], ["S", "4i", 0.1209, 0, 0.7768], ["S", "4i", 0.3764, 0, 0.6996]], "relaxed_in": "r²SCAN+rVV10", "starting_structure": "a calculated one from the Alexandria database"}, "ground_state": {"method": "r²SCAN+rVV10", "program": "dft", "energy_above_hull_meV_per_atom": 18, "magnetic_order": "none"}, "notes_on_the_results": {"notes": ["Those differ slightly, which adds to the error of any difference between the runs, and can by itself fail a check.", "The field's first k-mesh was too coarse, so HSE06's response is from a finer one.", "Light that passes straight through the layers has indices of 3.261 and 3.288, which differ by 0.027.", "Where the gap without exact exchange is narrow or closed, as it is here, HSE06's electronic permittivity can be far off.", "The remaining notes are on the crystal's structure and ground state.", "At its size, the gap in r²SCAN+rVV10 is typically 20 to 40% too narrow, by our tests, and can be under half the real one."]}, "run_times": {"this_property": ["HSE06 single point (6 atoms, 60 k-points): 12 s on 16 vCPUs (AMD EPYC).", "HSE06 DFPT permittivity and Born charges with their ground state (6 atoms, 60 k-points): 77 min on 16 vCPUs (AMD EPYC).", "HSE06 DFPT permittivity and Born charges with their ground state (6 atoms, 288 k-points, further k-points of its own for the field's response): 2.0 min on 32 vCPUs (AMD EPYC).", "Together these used 22 vCPU-hours."]}}